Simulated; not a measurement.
{"formula": "Mg2Ge", "space_group": "Fm-3m", "property": "the elastic constants, and the bulk, shear and Young's moduli", "method": {"name": "small strains, starting from the crystal as relaxed in PBE", "program": "our DFT code", "run_in": "PBE", "as_run": ["Our DFT code strained the relaxed crystal, in PBE."], "in_general": "The cell is strained slightly along each independent direction, its atoms are relaxed, and the elastic constants are read from the stresses, in the ground state's own method and magnetic order. The moduli are Hill's means for a dense polycrystal at 0 K. They say how a perfect crystal gives at first, and nothing of when it yields or breaks. Our DFT code, VASP or ABINIT gives the forces and stresses, and our own scripts fit the constants to them. Outside our DFT code they also relax the atoms, and they correct VASP's stress for its cutoff."}, "notes": ["Our DFT code strained the relaxed crystal, in PBE."], "structure": {"cell": {"a": 6.42}, "sites": [["Mg", "8c", 0.25, 0.25, 0.25], ["Ge", "4a", 0, 0, 0]], "relaxed_in": "PBE", "starting_structure": "a measured one from the Crystallography Open Database"}, "values": {"bulk_modulus_in_GPa": 50, "shear_modulus_in_GPa": 42, "Young's_modulus_in_GPa": 99}, "notes_on_the_results": {"notes": ["Elastic constants in GPa (atoms relaxed under strains of about 1%): C₁₁ = 108, C₁₂ = 20.8, C₄₄ = 41.9.", "A polycrystal, by Hill's mean: bulk modulus 49.7 GPa, shear modulus 42.5 GPa, Young's modulus 99.2 GPa, Poisson's ratio 0.17."]}, "run_times": {"this_calculation": ["Our DFT code, PBE relaxation in a fixed cell for the elastic constants, 2 runs (3 atoms, 16×16×16 k-mesh, 3 steps): 9 to 10 s each on 16 vCPUs (Intel Xeon)."]}}